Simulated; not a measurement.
{"formula": "H2Te2O3F4", "space_group": "Fdd2", "property": "Bader charges", "method": {"name": "r²SCAN+rVV10, with Bader's analysis of the density", "program": "our DFT code", "known_error": "In our tests on over 100 crystals, our DFT code's and VASP's mean charges of an element differed by 0.01 e in the median, and by about 0.3 e at most, in perchlorates, where our DFT code's match a calculation with all the electrons."}, "notes": ["Sites are numbered by element in the order of the structure's list, and are given only where an element's atoms differ by 0.05 e or more.", "A Bader charge is not an oxidation state: in a salt it's usually smaller, and in an alloy it also counts how the atoms share the space.", "Our own script averages the atoms' charges, and gives any maximum of the density on a bond between two like atoms of a non-metal or metalloid to those atoms.", "The values leave out spin–orbit coupling.", "The remaining notes are on the crystal's structure and ground state.", "In a crystal of molecules, the gap in r²SCAN+rVV10 was typically 35 to 45% narrower than by G₀W₀ in our tests.", "With spin–orbit coupling a gap in r²SCAN+rVV10 is usually too narrow, so it needn't be nearer the real one than the gap without."], "structure": {"cell": {"a": 11.57, "b": 20.622, "c": 4.681}, "sites": [["H", "16b", 0.1233, 0.1007, 0], ["Te", "16b", 0.1101, 0.4487, 0.9611], ["O", "8a", 0, 0, 0.6737], ["O", "16b", 0.066, 0.3676, 0.1213], ["F", "16b", 0.035, 0.0692, 0.2268], ["F", "16b", 0.0469, 0.21, 0.0587]], "relaxed_in": "r²SCAN+rVV10", "starting_structure": "a measured one from the Crystallography Open Database"}, "values": {"mean_charges_e": {"H": 0.67, "Te": 2.62, "O": -1.2, "F": -0.75}, "charges_of_unlike_sites_e": {"O1": -1.17, "O2": -1.22}, "mean_basin_volumes_Å3": {"H": 1.4, "Te": 16.1, "O": 15.1, "F": 14.9}}, "ground_state": {"method": "r²SCAN+rVV10", "program": "our DFT code", "energy_above_hull_meV_per_atom": 0, "magnetic_order": "none"}, "run_times": {"this_property": ["Our DFT code, r²SCAN+rVV10 single point with Bader charges (22 atoms, 160 k-points): 18 s on 16 vCPUs (AMD EPYC)."]}}